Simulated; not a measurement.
{"formula": "Ba2Pd6SiAs", "space_group": "R-3m", "property": "electric field gradients and quadrupole couplings", "method": {"name": "r²SCAN", "program": "dft", "known_error": "In our tests on 74 crystals, 83 quadrupole couplings of various elements lay typically 10% from the measured ones, and within 25% four times in five, though small ones can be far off."}, "notes": ["The gradients are for atoms at rest. Vzz is the tensor's principal value of largest size. A coupling is the size of eQVzz/h, for the isotope's tabulated quadrupole moment Q (Stone, IAEA, INDC(NDS)-0833, 2021)."], "caution": "Some of these results are doubtful; see the notes after them.", "structure": {"cell": {"a": 6.712, "c": 16.411}, "sites": [["Ba", "6c", 0, 0, 0.2845], ["Pd", "18h", 0.136, 0.864, 0.1113], ["Si", "3a", 0, 0, 0], ["As", "3b", 0, 0, 0.5]], "relaxed_in": "r²SCAN", "starting_structure": "a calculated one from the Alexandria database"}, "values": {"sites": {"Ba": {"Vzz_1e21_V_per_m2": -5.24, "asymmetry": 0.0, "isotope": "137Ba", "quadrupole_coupling_size_MHz": 29.9, "highest_NQR_line_MHz": 15.0}, "Pd": {"Vzz_1e21_V_per_m2": null}, "Si": {"Vzz_1e21_V_per_m2": -5.65, "asymmetry": 0.0}, "As": {"Vzz_1e21_V_per_m2": 1.41, "asymmetry": 0.0, "Vzz_axis": "along c", "isotope": "75As", "quadrupole_coupling_size_MHz": 10.6, "highest_NQR_line_MHz": 5.32}}}, "ground_state": {"method": "r²SCAN", "program": "dft", "energy_above_hull_meV_per_atom": 22, "magnetic_order": "none"}, "notes_on_the_results": {"notes": ["In 10²¹ V/m², Vzz comes out as −9.88 (asymmetry 0.82) at Pd. That isn't given as a value, since it's what is left of large parts that cancel, on which our codes have disagreed.", "By Löwdin's projections, As's p orbital along the axis of Vzz holds 1.28 electrons, and the two across it 1.27 each on average. These counts move charge from anions to cations, so they compare only between sites with like neighbours, and to about 0.03 electron. In our tests an imbalance of under 0.2 electron followed the gradient poorly.", "At Ba and Si, a coarser mesh of k-points may change the gradient by up to a quarter, or by 0.04 × 10²¹ V/m² where it is small.", "Where the asymmetry is near 1, Vzz's sign and axis say little."]}, "run_times": {"this_property": ["r²SCAN single point with electric field gradients, 2 runs (10 atoms): 11 s (1,024 k-points) and 17 s (12×12×12 k-mesh) on 16 vCPUs (AMD EPYC).", "r²SCAN single point (10 atoms, 432 k-points): 28 s on 4 vCPUs (AMD EPYC).", "Together these used 9.3 vCPU-minutes."]}}